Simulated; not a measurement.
{"formula": "K2ThTe3O12", "space_group": "Pnma", "property": "orbital make-up of the electronic states", "method": {"name": "r²SCAN, with Löwdin's projections of the states", "program": "our DFT code", "known_error": "In our tests on 61 crystals, our DFT code and VASP agreed within 0.05 eV on a centre and 1 point on a share nine times in ten, but another choice of orbitals often changes a share by 10 to 60% of itself, and typically moves a centre by 0.1 eV, or by 0.3 for an early metal's d and 0.7 for a metal's p."}, "notes": ["Our DFT code projects the states on free atoms' orbitals, made orthogonal by Löwdin's method, and our own script averages over energy, so counts and shares are approximate.", "A shell's centre is the mean energy of the middle 80% of its filled states, over all its element's atoms, and its marks are the means around their 10% and 90% points. Its count includes its share of the bonds, so a formally empty shell has one too.", "What a shell has below the lowest energy that is counted, as in the 2s bands of N, O and F, is left out, so its count can be short.", "Energies are from the valence-band top, and states are counted down to −12 eV, or −17 for K 3p and Te 5s. A shell may have gaps between its marks, so its centre is a mean and needn't be a level. Weight in a distant band can pull a mark far out, and the centre too.", "The shares of the highest filled and the lowest empty state are means over any states that are degenerate with them. Those within 0.3 eV can differ, since a flatter band nearby can outweigh that state.", "In reality the 5f states of Th are much changed by spin–orbit coupling and by correlation, which are left out, so their figures are only a rough guide.", "The rest of the states lies in shells that aren't named, such as most elements' outer s, or in no orbital, as between the atoms. Most metals' empty p shells aren't projected on, so their neighbours' counts and shares take in part of that weight.", "The d shell of Th is wide enough to take in part of the neighbours' states, so its weight in the filled states can be too high.", "The f shell of Th is empty in the free atom, so its count is mixed in from other states, and its weight in the filled states depends much on the projection.", "These states are calculated without spin–orbit coupling, which would split Te 5p, Th 5f and Th 6d.", "The remaining notes are on the crystal's structure and ground state.", "The gap in r²SCAN is typically 20 to 30% too narrow, by our tests."], "structure": {"cell": {"a": 11.541, "b": 7.353, "c": 12.456}, "sites": [["K", "4c", 0.0466, 0.25, 0.0802], ["K", "4c", 0.4393, 0.25, 0.1069], ["Th", "4c", 0.4884, 0.25, 0.7363], ["Te", "4c", 0.1989, 0.25, 0.5764], ["Te", "8d", 0.2446, 0.5031, 0.8313], ["O", "4c", 0.0373, 0.25, 0.5789], ["O", "4c", 0.3014, 0.25, 0.8485], ["O", "4c", 0.3078, 0.25, 0.3033], ["O", "4c", 0.3583, 0.25, 0.5925], ["O", "8d", 0.0975, 0.0539, 0.8836], ["O", "8d", 0.1094, 0.0351, 0.2692], ["O", "8d", 0.1735, 0.0642, 0.6915], ["O", "8d", 0.1953, 0.0526, 0.4737]], "relaxed_in": "r²SCAN", "starting_structure": "a measured one from the Crystallography Open Database"}, "values": {"filled_shells": {"K 3p": {"electrons_per_atom": 6.0, "centre_eV": -10.77, "lower_mark_eV": -10.9, "upper_mark_eV": -10.6}, "Th 6d": {"electrons_per_atom": 1.3, "centre_eV": -2.75, "lower_mark_eV": -5.4, "upper_mark_eV": -0.7}, "Th 5f": {"electrons_per_atom": 0.6, "centre_eV": -1.37, "lower_mark_eV": -4.5, "upper_mark_eV": -0.3}, "Te 5s": {"electrons_per_atom": 0.7, "centre_eV": -9.36, "lower_mark_eV": -11.8, "upper_mark_eV": -5.4}, "Te 5p": {"electrons_per_atom": 1.3, "centre_eV": -5.39, "lower_mark_eV": -8.1, "upper_mark_eV": -3.0}, "O 2p": {"electrons_per_atom": 5.0, "centre_eV": -2.06, "lower_mark_eV": -5.8, "upper_mark_eV": -0.4}}, "shares_within_0.3_eV_of_the_valence_band_top_percent": {"O 2p": 95, "Th 5f": 1, "Th 6d": 1, "Te 5p": 1, "the rest": 2}, "shares_within_0.3_eV_of_the_conduction_band_bottom_percent": {"O 2p": 44, "Te 5s": 30, "Th 6d": 3, "Th 5f": 1, "the rest": 21}, "shares_of_the_highest_filled_state_percent": {"O 2p": 96, "Te 5p": 1, "Th 6d": 1, "Th 5f": 1, "the rest": 2}, "shares_of_the_lowest_empty_state_percent": {"O 2p": 42, "Te 5s": 29, "Th 6d": 3, "Th 5f": 1, "the rest": 24}}, "ground_state": {"method": "r²SCAN", "program": "our DFT code", "energy_above_hull_meV_per_atom": 0, "magnetic_order": "none"}, "notes_on_the_results": {"notes": ["The highest energy at which K 3p holds most of the states is −10.67 eV, and the next band begins 0.05 eV above that."]}, "run_times": {"this_property": ["Our DFT code, r²SCAN single point with density of states (72 atoms, 36 k-points, 200-point k-mesh for the density of states): 9.8 min on 16 vCPUs (Intel Xeon)."]}}